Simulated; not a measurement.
{"formula": "Sr4Ti4O11", "space_group": "Pmm2", "property": "magnetic ground state among collinear orders", "method": {"name": "r²SCAN+U (U = 1.4 eV on Ti)", "program": "dft", "known_error": "On oxides and halides with a U in our tests, it told rightly whether a magnet has a net moment or is an antiferromagnet in 158 of 184, missed measured ordered moments by 0.3 μB on average, and gave an order to 10 of 11 that really have none."}, "notes": ["The moments are spins alone, and a site's is that within a sphere whose radius is about 0.4 of its atom's shortest bond.", "A label such as Ti1 counts that element's sites, in the structure's order.", "The polarisation is averaged over about 0.1 eV."], "caution": "Some of these results are doubtful; see the notes after them.", "structure": {"cell": {"a": 5.548, "b": 7.81, "c": 5.554}, "sites": [["Sr", "1a", 0, 0, 0.0004], ["Sr", "1b", 0, 0.5, 0], ["Sr", "1c", 0.5, 0, 0.4956], ["Sr", "1d", 0.5, 0.5, 0.4988], ["Ti", "2g", 0, 0.2542, 0.4998], ["Ti", "2h", 0.5, 0.242, 0.9968], ["O", "1a", 0, 0, 0.5185], ["O", "1b", 0, 0.5, 0.475], ["O", "1c", 0.5, 0, 0.972], ["O", "4i", 0.2527, 0.2694, 0.7519], ["O", "4i", 0.2538, 0.2476, 0.2453]], "relaxed_in": "r²SCAN+U (U = 1.4 eV on Ti)", "starting_structure": "a calculated one from the Open Quantum Materials Database"}, "values": {"magnetic_order": "ferromagnetic", "kind_of_order_is_decided_in_this_method": false, "net_moment_μB_per_formula_unit": 1.94, "magnetisation_T": 0.094, "site_moments_μB": {"Ti1": 0.22, "Ti2": 0.27}, "spin_polarisation_at_fermi_level_percent": 84, "list_of_orders": [{"order": "parallel spins", "energy_meV_per_magnetic_atom": 0}, {"order": "spins opposed in all of the Ti2–Ti2 pairs at 5.55 Å (0.3 μB on only half of the Ti)", "energy_meV_per_magnetic_atom": 2.3}, {"order": "spins opposed in half of the Ti1–Ti2 pairs at 3.91 Å, half at 3.94 Å and all of the Ti2–Ti2 pairs at 5.55 Å (0.3 μB on only half of the Ti)", "energy_meV_per_magnetic_atom": 4.6}]}, "ground_state": {"method": "r²SCAN+U", "program": "dft", "energy_above_hull_meV_per_atom": 45}, "notes_on_the_results": {"notes": ["By their coarse meshes of k-points, the list's energies can be several meV off.", "The crystal's relaxation began in space group Pm with 19 atoms in the primitive cell, and ended within 0.03 Å of the higher symmetry of space group Pmm2.", "The lowest calculated mixture of competing phases rests on the fitted energy of Ti, with which that metal's compounds are usually off by 0.1 eV for each of its atoms, and seldom by over 0.3. Alloys and other metal-rich compounds of Ti are left out in r²SCAN+U, and one of them might lower the mixture.", "The magnetic order is undecided, since the lowest states are too close to rank with confidence. One of them has opposed spins and no net moment, and the values are for another. The pairs that O bridges at over 140° are Ti–O–Ti at 3.78 to 3.97 Å (170 to 180°).", "This is the lowest state found from 32 collinear starts. The list's distances and energies, per Ti, are from rougher runs with fewer k-points, on the structure relaxed from parallel spins. The gap depends on the order: in r²SCAN+U and on the same k-points, another state, with opposed spins and no net moment, has a gap of 0.31 eV. The list leaves out further states, from +15.4 up.", "The electrons with a U may settle in several states, and this is the lowest that a search found in this cell.", "It isn't a half-metal: the minority spin has a gap of 2.83 eV, but the Fermi level lies 0.14 eV above it.", "The crystal comes out as a metal with its U, which suits insulators: a U favours moments, and an order of charges or orbitals that would open a gap can be missed."]}}